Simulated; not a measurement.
{"material": "amorphous Si₈₂Zn₁₈ oxide", "nominal_atomic_percent": {"O": 64.54, "Si": 29.08, "Zn": 6.38}, "how_its_cells_were_made": "The learned potential PET-MAD-S 1.6 cooled 6 melts of about 100 atoms (starting temperature 4100 to 4400 K) at 91 to 98 K/ps, with its pressure corrected to DFT's, to 45% of their starting temperature, and then to 300 K in a few ps. VASP, in r²SCAN+rVV10 without spin, then relaxed each glass's atoms and volume at 0 K. Springs kept the hot anions from pairing. So fast a quench leaves more disorder than a real glass has, and the composition may really crystallise or unmix.", "cell": "Number 4 of 6. One cell's values scatter about the glass's.", "atoms_in_the_cell": {"O": 64, "Si": 29, "Zn": 6}, "structure": {"method": "A learned potential's quench, last relaxed in r²SCAN+rVV10 by our DFT code.", "cubic_cell_side_angstrom": 11.507, "positions_angstrom": {"O": [[3.9, 6.16, 7.96], [1.3, 10.26, 9.37], [7.89, 8.7, 5.86], [10.74, 3.25, 9.95], [10.08, 9.4, 7.76], [9.33, 1.96, 4.98], [0.63, 10.27, 6.04], [6.53, 0.78, 9.32], [8.08, 2.98, 9.45], [6.17, 5.33, 7.34], [4.11, 4.31, 10.27], [2.89, 1.57, 6.13], [6.16, 7.69, 4.01], [3.72, 6.98, 3.1], [8.68, 7.79, 3.49], [11.39, 4.93, 0.53], [1.85, 5.03, 9.06], [8.08, 5.77, 1.92], [7.25, 3.3, 2.18], [9.79, 7.47, 9.5], [4.54, 6.18, 5.36], [1.85, 2.93, 10.77], [5.18, 7.57, 10.61], [9.92, 2.48, 7.51], [9.26, 0.96, 9.71], [1.57, 0.35, 4.33], [7.93, 9.33, 9.32], [3.39, 2.03, 3.52], [3.8, 9.73, 10.24], [11.02, 2.34, 2.99], [5.26, 1.79, 7.3], [10.36, 7.1, 1.73], [1.33, 6.8, 1.89], [3.29, 8.19, 0.83], [0.39, 0.58, 10.98], [10.55, 11.39, 4.01], [8.8, 1.21, 2.46], [4.05, 3.92, 6.44], [0.66, 9.33, 3.63], [8.06, 8.23, 0.87], [7.74, 1.15, 6.96], [2.24, 1.27, 1.25], [7.78, 6.12, 5.39], [7.46, 1.53, 0.19], [6.03, 10.68, 7.24], [7.27, 6.58, 9.65], [5.96, 4.9, 0.54], [8.81, 5.55, 7.86], [4.17, 3.09, 1.19], [7.9, 3.68, 6.25], [2.66, 7.35, 9.93], [11.35, 4.99, 3.19], [1.77, 3.61, 2.25], [3.38, 5.56, 0.89], [9.45, 3.18, 0.74], [1.43, 7.31, 7.55], [5.71, 5.24, 3.12], [9.26, 5.24, 10.58], [10.32, 9.94, 10.35], [0.91, 9.63, 0.37], [1.25, 3.06, 4.71], [3.39, 11.06, 7.97], [2.94, 0.62, 10.34], [3.01, 2.71, 8.47]], "Si": [[6.35, 0.64, 7.68], [3.72, 8.23, 10.78], [8.8, 6.19, 9.37], [1.8, 1.34, 11.2], [2.25, 1.77, 4.65], [8.25, 2.29, 1.39], [5.06, 6.53, 3.87], [9.92, 1.32, 3.63], [2.65, 3.76, 9.63], [6.79, 4.83, 1.97], [4.65, 5.38, 6.71], [2.95, 6.88, 1.7], [10.22, 4.14, 11.22], [4.42, 4.46, 0.38], [2.34, 6.53, 8.57], [8.7, 7.29, 1.95], [2.93, 2.49, 2.04], [8.71, 2.29, 6.41], [0.29, 10.46, 10.68], [0.42, 10.65, 4.45], [11.46, 5.9, 1.83], [2.88, 10.78, 9.44], [7.73, 1.48, 10.11], [7.72, 5.2, 6.71], [9.54, 9.07, 9.23], [7.65, 7.64, 4.74], [0.54, 3.53, 3.31], [9.62, 2.44, 9.09], [3.85, 2.46, 7.13]], "Zn": [[7.45, 9.5, 7.42], [0.37, 8.85, 1.9], [0.23, 8.71, 7.3], [5.48, 6.08, 9.4], [7.08, 8.23, 10.78], [2.14, 11.07, 6.7]]}}, "density": {"method": "The volume that VASP's r²SCAN+rVV10 gave after the learned potential's quench.", "known_error": "It was 4% from the measured density (root mean square) in 45 oxide glasses and dense films.", "g_per_cm3": 2.43}, "thermal_conductivity": {"method": "Calculated by the harmonic theory of Allen and Feldman, in r²SCAN+rVV10 without spin, by our plane-wave PAW DFT code. That relaxed the cell's atoms again at its volume, to 0.003 eV/Å, and found its force constants by perturbation theory, at 500 eV and Γ. They were interpolated to 4×4×4 wavevectors, with the long-ranged forces of the Born charges. A mode's diffusivity sums its couplings to the others by the heat flux, and we gave that sum's delta function a Gaussian's standard deviation of 1.5 meV, which is four spacings of the lower half of the modes. The modes have Bose–Einstein statistics, and the structure is frozen at every temperature. Anharmonicity, the long free paths of sound waves, any electrons' heat and a film's interfaces are left out.", "known_error": "It usually reads low, and it failed its check on films. For about 55 bulk oxide glasses at room temperature, it gave a median 0.8 of the measured value, and 0.65 to 1.1 for eight in ten. About a quarter of those were measured as diffusivities, which we multiplied by our own heat capacities. For 19 oxide and nitride films the median was 0.8 too, but that range was 0.5 to 1.6, and it predicted the changes between one laboratory's films no better than assuming none. In–Zn and In–Ga–Zn oxides read 0.45 to 0.75, and no oxide of Hf or Zr could be checked. Other temperatures are nearly unchecked, and the cold values can be much lower still, as Si₃N₄'s was at 100 K.", "at_300_k_w_per_m_k": 0.683, "along_x_y_and_z_at_300_k_w_per_m_k": [0.64, 0.537, 0.873], "by_temperature_w_per_m_k": {"100 K": 0.363, "150 K": 0.487, "200 K": 0.573, "250 K": 0.635, "300 K": 0.683, "400 K": 0.751, "500 K": 0.795, "600 K": 0.824}}, "dielectric_response": {"method": "Perturbation theory in r²SCAN+rVV10 by our DFT code, on a shifted 2×2×2 mesh, with the ions' part from the harmonic modes at Γ. One soft mode can dominate that part in a cell.", "known_error": "These weren't themselves checked against measurements. In 356 oxide cells both constants were a median 2% above those of a method in VASP, whose static constant erred by about 25% against measured oxides. That one was 1.6 to 1.8 times too high for five of nine films with much La or Zr, and only 0.4 to 0.6 of the four highest measured constants, those of Nb₂O₅, SrTa₂O₆, LaLuO₃ and a bismuth borate.", "electronic_dielectric_constant": 2.21, "static_dielectric_constant": 4.9, "mean_born_charges_e": {"O": -1.6, "Si": 3.14, "Zn": 1.94}}, "run_times": ["r²SCAN+rVV10 relaxation, perturbation theory with a field and Allen–Feldman sums in our DFT code (99 atoms): 498 s on 16 vCPUs (AMD EPYC)."]}